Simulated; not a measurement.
{"formula": "Ba2HfS4", "space_group": "I4/mmm", "property": "effective masses", "method": {"name": "r²SCAN+rVV10 without spin–orbit coupling or phonons, as the bare bands' conductivity masses, averaged over each edge's carriers at 300 K", "program": "The DFT code and BoltzTraP2 26.3.1", "known_error": "In our tests against HSE06 with spin–orbit coupling, r²SCAN's mean masses were 8% off for the electrons of 12 semiconductors and 13% off for the holes of nine, which were mostly too light."}, "notes": ["A carrier's mass is the harmonic mean over directions.", "The distance to the next band is the least at one k-point, among the states within 0.1 eV of the edge.", "Values are capped at 50 mₑ. A heavier mass is only rough, and the interpolation's noise can make it far too light.", "Coordinates of k are in the reciprocal axes of the conventional cell.", "The remaining notes are on the crystal's structure and ground state.", "The gap in r²SCAN+rVV10 is typically 20 to 30% too narrow, by our tests."], "values": {"electron_mass_mₑ": 0.28, "electron_masses_by_direction_mₑ": {"in the ab plane": 0.19, "along c": "over 50"}, "electron_density_of_states_mass_mₑ": 0.91, "effective_density_of_conduction_states_at_300_K_per_cm3": 2.2e+19, "conduction_bottom_at": "Γ", "distance_to_the_next_conduction_band_eV": 0.93, "hole_mass_mₑ": 1.0, "hole_masses_by_direction_mₑ": {"in the ab plane": 1.7, "along c": 0.56}, "hole_density_of_states_mass_mₑ": 2.2, "effective_density_of_valence_states_at_300_K_per_cm3": 8.3e+19, "valence_top_at": "zone-boundary point k = (0.5, 0.5, 0)", "distance_to_the_next_valence_band_eV": 0.08}, "structure": {"cell": {"a": 4.925, "c": 15.732}, "sites": [["Ba", "4e", 0, 0, 0.3579], ["Hf", "2a", 0, 0, 0], ["S", "4c", 0, 0.5, 0], ["S", "4e", 0, 0, 0.1625]], "relaxed_in": "r²SCAN+rVV10", "starting_structure": "a calculated one from the Materials Project"}, "ground_state": {"method": "r²SCAN+rVV10", "program": "dft", "energy_above_hull_meV_per_atom": 1, "magnetic_order": "none"}, "notes_on_the_results": {"notes": ["Electrons, whose edge lies at Γ: 0.19 mₑ in the ab plane and 390 along c, with a harmonic mean of 0.28. Their density-of-states mass, with all bands and valleys, is 0.91 mₑ. At the edge's own wavevector, the next band lies 1.02 eV higher. Among the states within 0.1 eV of the edge, that vertical distance falls to about 0.93 eV."]}, "run_times": {"this_property": ["r²SCAN+rVV10 single point with band energies, 2 runs (7 atoms, 75 k-points): 5 s (bands at 2 k-points) and 17 s (bands at 38 k-points) on 4 vCPUs.", "r²SCAN+rVV10 single point with band energies, 5 runs (7 atoms, 75 k-points): from 8 s (bands at 243 k-points) to 15 s (bands at 320 k-points) on 16 vCPUs, summing to 55 s.", "BoltzTraP2, band interpolation and Boltzmann transport (7 atoms, 4 bands, 681 irreducible k-points): 20 s on 4 vCPUs (Intel Xeon).", "Together these used 17 vCPU-minutes."]}}